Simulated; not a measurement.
{"title": "The residual resistivity of W (bcc) with Rh on sites of W, 12.0 for each 100 of all its sites", "composition, at.%": {"W": 88.0, "Rh": 12.0}, "the perfect crystal": "W (bcc), Im-3m (229)", "series": ["The residual resistivity of W (bcc) with Rh on sites of W", "The residual resistivity of W (bcc) with defects, about 12 for each 100 of all the crystal's sites", "The residual resistivity of metals with Rh on sites of the host, about 12 for each 100 of all the crystal's sites"], "method": "The Kubo–Greenwood formula, summed by our own script on the levels and velocities of plane-wave PAW DFT in VASP 6.6.1, in r²SCAN, PBEsol and LDA, all on structures that PBEsol relaxed at 400 eV on 2×2×2 k-points. Each method has one self-consistent run on each cell, on 8 other inequivalent k-points, at 400 eV, with a Gaussian smearing of 0.1 eV and the PBE PAW datasets Rh and W. The runs have no spin, and no moments were tried. A periodic cell conducts perfectly by itself, so each one's conductivity, as a mean over directions, was summed with an added scattering rate η of 0.1 to 0.5 eV (a Lorentzian's half width), and fitted to 1/(ρ + aη) + cη. The result is the cells' mean ρ, and the extrapolation is our own. The atoms are at rest, so it leaves out phonons, as well as grain boundaries, surfaces, spin–orbit coupling and localisation beyond the cell.", "structures found by": "Three supercells of different shapes each had 200 W sites. In each, 24 random W atoms were replaced by Rh. Each cell was shaken and relaxed on the learned potential PET-MAD, and PBEsol then relaxed its atoms and its cell. The disorder is frozen in, and wasn't annealed. We didn't calculate whether the crystal would hold so much, or would hold it in this form, so a real film may instead have other defects, clusters or a second phase.", "our tests": "We compared about 680 of our results with about 3 defects for each 100 sites, in PBEsol, with the dilute limit by another method and program, which they needn't match exactly. In hosts with ample carriers, about 530 defects with no spin gave a median of 0.99 times that limit, with four fifths between 0.78 and 1.22 times, and all between 0.3 and 2.5. Another 70 weak scatterers, whose limit is under 5 µΩ·cm, gave 0.8 to 2.3 times, and 34 that were run with spin 0.2 to 1.9. In semimetals and other hosts with few carriers, 46 gave 0.1 to 3.3 times. That leaves out the cases that we call unresolved and ten whose guests lay in another place, and no larger amount was compared. The functionals share these errors, so their spread is no bound on them.", "lab check": "This method narrowly passed its lab check on crystals. r²SCAN (or PBEsol, for three with moments) was off by a factor of 1.32 on average, where our limit for passing is 1.35, against the measured residual resistivities of 21 crystals with 2 to 26% of vacancies or solutes. It gave 0.6 to 1.3 times the measured value, but 3.5 times for one nitride whose perfect crystal is unstable. It put in the right order all ten pairs that differ only in amount, and whose measured values differ by over 20%. None had interstitials or exchanged atoms, and none was of NiAl, TiN, Ru, Mo, Rh or Ir.", "results": {"r²SCAN": {"the residual resistivity, in µΩ·cm": 56.2, "the same from each cell alone, µΩ·cm": [60.6, 51.9, 56.0], "the same from η of 0.2 to 0.6 eV, µΩ·cm": 57.9, "the same for the perfect crystal, which should give zero, µΩ·cm": 0.1, "states at the Fermi level, per eV and atom": 0.65, "the perfect crystal's states there": 0.4}, "PBEsol": {"the residual resistivity, in µΩ·cm": 53.7, "the same from each cell alone, µΩ·cm": [56.8, 51.1, 53.1], "the same from η of 0.2 to 0.6 eV, µΩ·cm": 55.2, "the same for the perfect crystal, which should give zero, µΩ·cm": 0.1, "states at the Fermi level, per eV and atom": 0.7, "the perfect crystal's states there": 0.44}, "LDA": {"the residual resistivity, in µΩ·cm": 52.2, "the same from each cell alone, µΩ·cm": [55.3, 48.6, 52.6], "the same from η of 0.2 to 0.6 eV, µΩ·cm": 53.6, "the same for the perfect crystal, which should give zero, µΩ·cm": 0.1, "states at the Fermi level, per eV and atom": 0.7, "the perfect crystal's states there": 0.45}}, "the methods' range, as % of their mean": 7, "the resistivity over the number of defects for each 100 of all the sites, µΩ·cm": {"r²SCAN": 4.7, "PBEsol": 4.5, "LDA": 4.4}, "each element's rough share of the states at the Fermi level within the atoms' spheres, in r²SCAN, %": {"W": 78, "Rh": 22}, "the relaxed cells, in PBEsol": {"density, g/cm³": 18.8, "the perfect crystal's density, g/cm³": 19.7, "swelling over the perfect crystal with as many sites, % by volume (unsure by 0.5 points or more)": -1.2, "the largest principal strain of any cell against the perfect crystal, at equal volumes, % (unsure by up to 2 points)": 0.2, "rms move of the atoms from their sites, Å": 0.07, "shortest and typical distance from an atom of the first element to the nearest of the second, Å": {"Rh–Rh": [2.72, 2.84], "Rh–W": [2.56, 2.66], "W–W": [2.61, 2.67]}}, "the first cell": {"vectors, Å": [[-3.127, -6.272, -12.534], [3.131, -12.542, 6.264], [-14.082, -1.565, 4.702]], "atoms, Å": [["Rh", -1.75, -14.14, -7.94], ["Rh", -9.39, -6.3, 6.05], ["Rh", -12.53, -18.76, -0.14], ["Rh", -9.32, -15.66, -3.29], ["Rh", -14.06, -14.1, -1.67], ["Rh", -9.31, -9.34, -6.23], ["Rh", -1.57, -7.91, -7.82], ["Rh", 0.03, -12.56, -2.96], ["Rh", -6.3, -15.74, 3.13], ["Rh", 0.06, -12.56, -0.17], ["Rh", -14.01, -7.75, -1.61], ["Rh", -12.54, -9.47, 0.11], ["Rh", -3.13, -6.34, -2.98], ["Rh", -3.11, -12.56, 3.2], ["Rh", -12.57, -9.41, 2.98], ["Rh", -10.93, -10.92, 4.77], ["Rh", -3.07, -6.32, -0.14], ["Rh", -6.25, -12.38, 6.25], ["Rh", -9.26, -6.28, 3.3], ["Rh", -6.47, -6.29, 3.2], ["Rh", -1.57, -1.55, -1.64], ["Rh", -9.45, -12.54, 9.63], ["Rh", -6.24, -9.54, 6.45], ["Rh", -1.5, -7.81, 4.71], ["W", -9.42, -18.78, -3.18], ["W", -7.76, -17.31, -4.66], ["W", -6.3, -15.7, -6.24], ["W", -6.25, -18.83, -3.13], ["W", -4.68, -17.25, -4.69], ["W", -3.13, -15.68, -6.24], ["W", -1.51, -17.23, -4.71], ["W", -14.08, -14.11, -4.66], ["W", -14.13, -17.12, -1.59], ["W", -12.5, -15.72, -3.15], ["W", -10.99, -14.1, -4.68], ["W", -9.44, -12.56, -6.31], ["W", -7.8, -11.0, -7.85], ["W", -6.25, -9.4, -9.4], ["W", -4.7, -7.85, -10.99], ["W", -10.93, -17.2, -1.59], ["W", -7.8, -14.07, -4.75], ["W", -6.28, -12.52, -6.28], ["W", -4.69, -10.99, -7.83], ["W", -3.12, -9.4, -9.42], ["W", -7.81, -17.26, -1.55], ["W", -6.28, -15.67, -3.13], ["W", -4.68, -14.1, -4.74], ["W", -3.08, -12.51, -6.24], ["W", -1.59, -10.96, -7.86], ["W", -4.69, -17.25, -1.56], ["W", -3.14, -15.68, -3.14], ["W", -1.57, -14.09, -4.72], ["W", -0.02, -15.61, -3.12], ["W", -15.64, -9.36, -6.23], ["W", -14.06, -7.85, -7.84], ["W", -14.06, -11.0, -4.71], ["W", -12.5, -9.42, -6.24], ["W", -10.97, -7.82, -7.84], ["W", -12.51, -12.52, -3.2], ["W", -10.96, -10.98, -4.69], ["W", -7.79, -7.82, -7.85], ["W", -6.24, -6.26, -9.4], ["W", -12.5, -15.73, -0.02], ["W", -11.0, -14.09, -1.57], ["W", -9.39, -12.57, -3.17], ["W", -7.82, -10.98, -4.7], ["W", -6.28, -9.41, -6.27], ["W", -4.65, -7.85, -7.83], ["W", -3.13, -6.24, -9.39], ["W", -10.94, -17.25, 1.57], ["W", -9.38, -15.67, -0.04], ["W", -7.83, -14.1, -1.57], ["W", -6.24, -12.54, -3.13], ["W", -4.69, -10.97, -4.69], ["W", -3.13, -9.42, -6.24], ["W", -7.83, -17.26, 1.53], ["W", -6.26, -15.69, 0.02], ["W", -4.71, -14.11, -1.58], ["W", -3.09, -12.53, -3.11], ["W", -1.56, -10.99, -4.71], ["W", -3.13, -15.67, 0.01], ["W", -1.6, -14.14, -1.56], ["W", 0.03, -15.65, -0.01], ["W", -14.06, -7.84, -4.67], ["W", -12.57, -6.28, -6.3], ["W", -14.06, -11.05, -1.57], ["W", -12.57, -9.43, -3.09], ["W", -10.98, -7.83, -4.68], ["W", -9.39, -6.31, -6.26], ["W", -12.51, -12.56, -0.01], ["W", -10.96, -10.99, -1.59], ["W", -9.41, -9.4, -3.17], ["W", -7.79, -7.8, -4.66], ["W", -6.23, -6.28, -6.26], ["W", -4.68, -4.71, -7.83], ["W", -12.45, -15.73, 3.14], ["W", -10.99, -14.11, 1.57], ["W", -9.4, -12.55, -0.02], ["W", -7.84, -10.97, -1.58], ["W", -6.27, -9.4, -3.14], ["W", -4.67, -7.83, -4.71], ["W", -3.09, -6.25, -6.21], ["W", -9.34, -15.68, 3.12], ["W", -7.83, -14.09, 1.55], ["W", -6.24, -12.54, 0.01], ["W", -4.7, -10.97, -1.56], ["W", -3.13, -9.36, -3.13], ["W", -1.48, -7.87, -4.76], ["W", -4.7, -14.09, 1.55], ["W", -3.09, -12.53, 0.03], ["W", -1.58, -10.95, -1.55], ["W", -0.02, -9.53, -3.15], ["W", -1.55, -14.13, 1.55], ["W", 1.56, -14.12, 1.61], ["W", -15.66, -6.3, -3.16], ["W", -12.49, -6.24, -3.17], ["W", -10.99, -7.84, -1.57], ["W", -9.37, -6.24, -3.13], ["W", -7.8, -4.7, -4.71], ["W", -12.45, -12.46, 3.12], ["W", -10.9, -10.98, 1.58], ["W", -9.44, -9.41, -0.03], ["W", -7.85, -7.84, -1.56], ["W", -6.21, -6.25, -3.1], ["W", -4.69, -4.7, -4.7], ["W", -10.97, -14.1, 4.69], ["W", -9.36, -12.55, 3.12], ["W", -7.82, -10.97, 1.56], ["W", -6.27, -9.41, 0.01], ["W", -4.73, -7.87, -1.54], ["W", -1.6, -4.67, -4.7], ["W", -9.39, -15.68, 6.26], ["W", -7.84, -14.1, 4.7], ["W", -6.22, -12.55, 3.17], ["W", -4.69, -10.95, 1.56], ["W", -3.11, -9.36, 0.0], ["W", -1.46, -7.88, -1.59], ["W", -4.69, -14.13, 4.74], ["W", -1.57, -10.96, 1.55], ["W", 0.05, -9.44, 0.02], ["W", -1.51, -14.12, 4.72], ["W", -0.07, -12.53, 3.1], ["W", 1.55, -10.99, 1.6], ["W", -14.06, -4.73, -1.56], ["W", -14.15, -7.8, 1.55], ["W", -12.52, -6.31, 0.03], ["W", -10.98, -4.74, -1.53], ["W", -10.93, -7.81, 1.56], ["W", -9.38, -6.26, 0.03], ["W", -7.81, -4.7, -1.55], ["W", -6.3, -3.09, -3.13], ["W", -9.41, -9.37, 3.1], ["W", -7.83, -7.85, 1.55], ["W", -6.24, -6.27, 0.03], ["W", -4.71, -4.68, -1.55], ["W", -3.17, -3.18, -3.15], ["W", -10.93, -14.07, 7.79], ["W", -9.35, -12.55, 6.27], ["W", -7.88, -10.97, 4.67], ["W", -6.26, -9.4, 3.17], ["W", -4.7, -7.83, 1.58], ["W", -1.52, -4.63, -1.58], ["W", -7.82, -14.12, 7.85], ["W", -4.68, -10.92, 4.68], ["W", -3.14, -9.44, 3.12], ["W", -1.54, -7.85, 1.61], ["W", -0.03, -6.28, 0.0], ["W", -3.14, -12.55, 6.22], ["W", -1.53, -10.91, 4.73], ["W", 0.0, -9.45, 3.1], ["W", -0.01, -12.53, 6.27], ["W", 1.6, -10.98, 4.71], ["W", -14.05, -4.71, 1.56], ["W", -12.47, -6.29, 3.14], ["W", -10.94, -4.69, 1.59], ["W", -9.41, -3.11, -0.03], ["W", -12.55, -9.39, 6.3], ["W", -11.0, -7.93, 4.72], ["W", -7.82, -4.69, 1.56], ["W", -6.27, -3.12, 0.01], ["W", -10.93, -10.97, 7.79], ["W", -9.36, -9.36, 6.31], ["W", -7.8, -7.95, 4.73], ["W", -4.71, -4.7, 1.57], ["W", -3.13, -3.18, 0.01], ["W", -7.91, -11.0, 7.84], ["W", -4.64, -7.83, 4.68], ["W", -3.17, -6.25, 3.07], ["W", -1.57, -4.68, 1.56], ["W", 0.02, -3.15, 0.01], ["W", -0.03, -6.21, 3.09], ["W", -12.57, -3.1, 3.14], ["W", -12.46, -6.27, 6.25], ["W", -10.97, -4.67, 4.69], ["W", -9.39, -3.15, 3.13], ["W", -7.84, -1.58, 1.57], ["W", -10.94, -10.89, -7.8], ["W", -6.25, -3.15, 3.17], ["W", -4.69, -1.57, 1.56], ["W", -3.17, -6.31, -12.5]]}, "run_times": ["relaxations with the learned potential PET-MAD, and not DFT, 4 runs (200 atoms): 19 to 24 s each on 4 vCPUs (AMD EPYC).", "PBEsol relaxation, in VASP, 5 runs (200 atoms): 775 to 7,752 s each on 32 vCPUs (AMD EPYC).", "r²SCAN single point with optical matrix elements, in VASP, 6 runs (200 atoms): 2,029 to 5,434 s each on 32 vCPUs (AMD EPYC).", "PBEsol single point with optical matrix elements, in VASP, 6 runs (200 atoms): 1,462 to 2,874 s each on 32 vCPUs (AMD EPYC, Intel Xeon).", "LDA single point with optical matrix elements, in VASP, 6 runs (200 atoms): 1,051 to 4,335 s each on 32 vCPUs (AMD EPYC, Intel Xeon)."]}